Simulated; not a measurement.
{"material": "amorphous SiO₂/largely crystalline HfO₂ with an oxide layer of 75% Th and 25% Sr", "family": "dipole layers between amorphous silica and largely crystalline hafnia", "design": {"dopant": "Sr", "codopant": "Th", "share": 75}, "added_cations_1e14_per_cm2": {"Sr": 1.81, "Th": 5.44}, "method": "Learned potentials made this structure. NEP89 quenched the two films, and PET-MAD relaxed them, and then, with every mass set to 25 u, melted the middle of the stack at 5000 K, held it at 3200 K for 4.5 ps, cooled it to 1400 K in 9 ps and then to 100 K, and relaxed it. r²SCAN at 500 eV (PAW, Γ point, dipole correction) then relaxed it for up to 12 steps, towards 0.12 eV/Å. Atoms tagged 0 stayed where the potentials put them, and those tagged 2 moved as one body. The undoped stacks' and crystalline oxides' values were calculated beforehand in the DFT code, with the same PAW files. A threshold shift is the vacuum step of a blank, which is the same stack with a layer of HfO₂, less this stack's.", "check_against_measurements": "This method missed its check: for six elements, differences between mean shifts were 0.32 V off, where 0.25 was allowed and predicting no change gives 0.44. That supports a large change's direction, and not its size. The other quantities are unchecked. Measured with Sr alone, in other stacks: the most negative of five caps of unknown dose (Kirsch et al., Applied Physics Letters, 2008), whose shifts were 0.25 to 0.6 V in size (Sivasubramani et al., VLSI Symposium 2007). No measured shift was compared for Th.", "limits": "There is no silicon channel, gate metal or fixed charge, and the layer was put at the interface by hand. The potentials have no explicit long-range electrostatics. PET-MAD's energies favour large dipoles more than r²SCAN's do, so it probably exaggerates differences between layers. The slab's free faces can set its gap. The melt's height is fixed by an assumed volume for each oxide, which the added thickness mostly repeats.", "note": "This is one small glass. Its step scatters from glass to glass by 0.6 to 1.2 V, depending on the layer, so only the mean of many is a prediction. A state's shares are as the DFT code divides it among the atoms, and another division would give other shares.", "zero_of_the_shifts": "The blank only adds HfO₂ to HfO₂, which should shift nothing, yet its vacuum step lies 0.26 ± 0.05 V from that of the stack with no layer, for an unknown cause. So the zero of these shifts is unsure by about that much, and those from the blank were mostly more negative than the measured ones.", "threshold_shift_of_all_cells_V": {"mean": -0.555, "standard_error": 0.072, "cells": 128, "mean_from_the_stack_with_no_layer": -0.291}, "r2SCAN": {"vacuum_step_hafnia_less_silica_eV": -1.004, "slab_gap_eV": 4.499, "highest_filled_state_shares": {"O": 0.92, "Si": 0.01, "Hf": 0.03, "Sr": 0.0, "Th": 0.04}, "lowest_empty_state_shares": {"O": 0.4, "Si": 0.0, "Hf": 0.53, "Sr": 0.0, "Th": 0.07}, "threshold_shift_V": -0.588, "largest_force_left_eV_per_angstrom": 0.077, "dopants": {"Sr": {"effective_coordination_number": 6.0, "oxygen_bond_angstrom": 2.621, "share_of_its_oxygens_on_Si": 0.57, "share_of_its_oxygens_on_Hf": 0.5}, "Th": {"effective_coordination_number": 5.55, "oxygen_bond_angstrom": 2.344, "share_of_its_oxygens_on_Si": 0.24, "share_of_its_oxygens_on_Hf": 0.76}}, "Si_O_Si_bridges": 44, "oxygens_on_one_Si": 9, "O_O_bonds": 0}, "structure_from_the_learned_potentials": {"cell_angstrom": [10.5, 10.5, 29.0], "elements": "O O O Si O Si O Si O O O Si Si O Si O Si O O Si O O O Si Si O O O Si Si O Si O Si O Si O Si O Si O O Si O Si O O O O Si O O O O O O O O O O Si O Si O Si O O O O O Si O O O O O Hf O Hf Hf Hf Hf O O O O Hf O O Hf O O Hf O O Hf O O Hf O O O Hf O O O O Hf O Hf Hf O O O Hf O Hf O Hf O Hf O O Hf O O O O O O O O O O Hf Hf O Hf O Hf O O Hf O Sr Th Th Th O Th O O O Th Sr O O O O O O O O O Th O", "tags": "0001011001011100000101101101110001101010100110110100101011000011010100011111211122112121222222122211211121212212221112121112222121121121221221121111111111111111111111", "positions_angstrom": [[5.747, 2.725, 7.389], [1.735, 3.892, 5.42], [0.318, 4.396, 7.567], [6.449, 2.893, 8.88], [6.294, 5.914, 7.249], [4.778, 2.48, 11.371], [1.6, 3.534, 9.654], [0.259, 4.372, 5.939], [9.318, 0.576, 5.159], [9.769, 5.085, 13.178], [5.131, 6.697, 5.153], [9.895, 8.4, 10.94], [0.865, 4.863, 9.046], [10.462, 9.647, 11.869], [8.843, 1.992, 5.819], [10.344, 5.91, 5.536], [7.461, 5.685, 8.351], [9.013, 8.357, 5.798], [1.593, 8.544, 7.523], [6.886, 8.024, 10.288], [6.5, 4.325, 5.198], [5.825, 8.925, 9.374], [1.704, 6.352, 12.503], [5.953, 2.95, 5.8], [1.768, 7.794, 8.946], [6.135, 7.979, 11.728], [3.918, 0.04, 8.385], [10.414, 5.34, 10.301], [0.234, 5.626, 11.945], [4.342, 8.973, 8.706], [9.634, 3.344, 5.329], [9.035, 6.769, 6.0], [1.346, 0.962, 8.191], [1.789, 3.029, 11.192], [4.59, 0.896, 11.263], [6.416, 5.857, 5.62], [0.496, 8.228, 9.796], [2.049, 9.017, 6.04], [7.327, 1.748, 9.596], [10.226, 0.905, 8.222], [7.011, 6.506, 9.678], [4.352, 7.884, 7.492], [3.193, 3.701, 6.148], [1.834, 6.174, 8.81], [5.527, 3.789, 14.064], [0.735, 9.336, 5.183], [3.157, 8.333, 9.662], [5.649, 2.865, 12.693], [9.304, 1.963, 7.388], [8.239, 0.948, 10.688], [8.743, 6.346, 7.573], [9.842, 10.011, 7.495], [1.082, 4.05, 12.199], [4.4, 3.028, 5.235], [8.432, 8.55, 10.267], [3.531, 5.275, 6.629], [5.321, 3.214, 10.0], [3.342, 3.181, 11.567], [7.236, 1.981, 5.484], [2.794, 10.474, 6.148], [9.833, 9.723, 5.895], [7.792, 6.409, 5.045], [0.071, 0.74, 12.294], [9.135, 1.489, 12.026], [3.943, 6.858, 6.256], [9.596, 0.718, 9.724], [7.516, 4.09, 8.668], [9.936, 7.185, 11.994], [2.828, 7.73, 5.442], [3.059, 2.506, 7.27], [2.815, 0.906, 7.5], [7.196, 10.48, 11.436], [2.174, 8.321, 20.331], [8.099, 8.06, 14.976], [9.454, 0.404, 19.523], [7.534, 8.083, 18.136], [0.438, 5.649, 23.524], [3.399, 8.121, 18.059], [7.566, 7.007, 19.76], [1.271, 1.328, 15.602], [2.189, 8.314, 22.42], [7.437, 5.65, 23.524], [9.138, 8.165, 20.39], [9.205, 2.895, 20.225], [7.439, 6.902, 21.941], [0.472, 8.356, 18.144], [9.187, 8.313, 22.423], [2.231, 2.952, 20.248], [7.436, 4.178, 22.137], [5.685, 3.062, 22.427], [0.437, 9.428, 22.137], [9.186, 4.502, 23.952], [7.439, 0.398, 23.53], [7.435, 1.651, 21.949], [0.475, 6.76, 14.947], [0.438, 0.397, 23.531], [5.692, 9.75, 23.952], [2.188, 4.5, 23.954], [4.05, 6.91, 16.53], [5.692, 2.632, 20.251], [7.44, 9.431, 22.133], [5.676, 7.824, 20.253], [2.328, 4.335, 18.536], [3.802, 2.94, 18.148], [5.682, 1.694, 23.903], [5.795, 2.874, 15.445], [2.186, 6.942, 23.892], [0.469, 1.682, 19.59], [5.687, 6.945, 23.894], [3.936, 5.65, 23.523], [9.026, 4.157, 18.556], [3.934, 4.176, 22.134], [9.185, 9.749, 23.955], [9.189, 1.692, 23.903], [3.779, 7.134, 19.826], [2.569, 5.22, 16.708], [5.359, 9.907, 12.302], [2.185, 1.69, 23.905], [0.394, 7.283, 19.804], [5.685, 4.504, 23.949], [1.896, 9.605, 18.003], [2.229, 0.446, 19.53], [0.758, 0.883, 17.506], [2.185, 3.059, 22.429], [0.437, 6.901, 21.939], [3.938, 6.902, 21.939], [2.19, 9.748, 23.95], [5.088, 0.55, 18.558], [9.19, 6.943, 23.896], [2.322, 9.864, 15.972], [1.954, 5.877, 19.702], [0.437, 1.65, 21.947], [7.634, 2.612, 18.014], [7.161, 5.114, 19.157], [9.185, 3.062, 22.428], [3.932, 1.673, 19.757], [3.934, 1.651, 21.947], [5.69, 8.314, 22.42], [5.114, 8.704, 16.143], [3.94, 0.397, 23.53], [3.942, 9.43, 22.136], [9.529, 5.93, 19.249], [7.06, 8.819, 16.419], [0.437, 4.177, 22.137], [8.285, 2.27, 15.502], [7.419, 1.045, 19.583], [5.808, 4.132, 17.677], [4.745, 0.633, 16.018], [4.268, 5.595, 18.641], [1.634, 8.383, 13.85], [5.566, 0.112, 14.084], [0.484, 0.491, 13.875], [6.784, 4.81, 13.974], [8.599, 5.972, 14.776], [4.273, 6.476, 12.401], [3.552, 8.878, 12.766], [8.559, 4.563, 16.6], [7.108, 0.277, 16.507], [1.26, 1.521, 11.507], [0.364, 3.06, 15.268], [3.165, 6.988, 14.754], [4.086, 4.538, 14.036], [0.475, 3.449, 18.345], [3.042, 2.013, 15.385], [1.767, 4.802, 14.583], [5.764, 5.973, 16.421]]}, "structure_after_r2SCAN": {"cell_angstrom": [10.5, 10.5, 29.0], "elements": "O O O Si O Si O Si O O O Si Si O Si O Si O O Si O O O Si Si O O O Si Si O Si O Si O Si O Si O Si O O Si O Si O O O O Si O O O O O O O O O O Si O Si O Si O O O O O Si O O O O O Hf O Hf Hf Hf Hf O O O O Hf O O Hf O O Hf O O Hf O O Hf O O O Hf O O O O Hf O Hf Hf O O O Hf O Hf O Hf O Hf O O Hf O O O O O O O O O O Hf Hf O Hf O Hf O O Hf O Sr Th Th Th O Th O O O Th Sr O O O O O O O O O Th O", "tags": "0001011001011100000101101101110001101010100110110100101011000011010100011111211122112121222222122211211121212212221112121112222121121121221221121111111111111111111111", "positions_angstrom": [[5.747, 2.725, 7.389], [1.735, 3.892, 5.42], [0.318, 4.396, 7.567], [6.408, 2.946, 8.863], [6.294, 5.914, 7.249], [4.786, 2.595, 11.249], [1.622, 3.586, 9.575], [0.259, 4.372, 5.939], [9.318, 0.576, 5.159], [9.817, 5.171, 13.091], [5.131, 6.697, 5.153], [9.801, 8.474, 10.857], [0.849, 4.897, 9.011], [10.337, 9.736, 11.792], [8.843, 1.992, 5.819], [10.344, 5.91, 5.536], [7.461, 5.685, 8.351], [9.013, 8.357, 5.798], [1.593, 8.544, 7.523], [6.892, 8.062, 10.232], [6.5, 4.325, 5.198], [5.808, 8.946, 9.339], [1.583, 6.588, 12.211], [5.953, 2.95, 5.8], [1.75, 7.815, 8.953], [6.182, 8.052, 11.685], [3.918, 0.04, 8.385], [10.317, 5.376, 10.183], [0.173, 5.729, 11.798], [4.333, 8.982, 8.689], [9.634, 3.344, 5.329], [9.035, 6.769, 6.0], [1.346, 0.962, 8.191], [1.776, 3.085, 11.11], [4.749, 1.016, 11.053], [6.416, 5.857, 5.62], [0.504, 8.281, 9.817], [2.049, 9.017, 6.04], [7.25, 1.8, 9.6], [10.226, 0.905, 8.222], [6.991, 6.524, 9.659], [4.352, 7.884, 7.492], [3.193, 3.701, 6.148], [1.824, 6.203, 8.8], [5.581, 4.202, 13.699], [0.735, 9.336, 5.183], [3.164, 8.311, 9.652], [5.705, 3.08, 12.486], [9.304, 1.963, 7.388], [8.212, 1.029, 10.642], [8.743, 6.346, 7.573], [9.842, 10.011, 7.495], [1.125, 4.202, 12.041], [4.4, 3.028, 5.235], [8.412, 8.619, 10.054], [3.531, 5.275, 6.629], [5.229, 3.375, 9.874], [3.306, 3.12, 11.538], [7.236, 1.981, 5.484], [2.794, 10.474, 6.148], [9.833, 9.723, 5.895], [7.792, 6.409, 5.045], [-0.012, 0.845, 12.174], [9.076, 1.654, 11.96], [3.943, 6.858, 6.256], [9.57, 0.774, 9.703], [7.516, 4.09, 8.668], [9.673, 7.213, 11.848], [2.828, 7.73, 5.442], [3.059, 2.506, 7.27], [2.815, 0.906, 7.5], [7.289, 10.466, 11.368], [2.303, 8.992, 19.781], [8.223, 8.721, 14.438], [9.564, 1.026, 19.101], [7.675, 8.617, 17.562], [0.557, 6.321, 23.008], [3.56, 8.687, 17.588], [7.698, 7.632, 19.234], [1.334, 1.711, 15.294], [2.308, 8.986, 21.904], [7.555, 6.322, 23.008], [9.258, 8.792, 19.874], [9.326, 3.536, 19.725], [7.557, 7.574, 21.425], [0.619, 8.969, 17.659], [9.306, 8.985, 21.906], [2.354, 3.606, 19.786], [7.554, 4.85, 21.62], [5.803, 3.734, 21.91], [0.555, 10.1, 21.621], [9.304, 5.174, 23.436], [7.557, 1.069, 23.014], [7.554, 2.323, 21.433], [0.476, 7.137, 14.625], [0.556, 1.068, 23.015], [5.81, 10.422, 23.436], [2.306, 5.172, 23.438], [4.235, 7.424, 16.093], [5.809, 3.259, 19.709], [7.558, 10.103, 21.617], [5.814, 8.468, 19.738], [2.442, 4.934, 18.122], [3.897, 3.519, 17.673], [5.801, 2.366, 23.387], [5.785, 3.368, 15.133], [2.304, 7.614, 23.376], [0.567, 2.302, 19.152], [5.806, 7.617, 23.378], [4.054, 6.322, 23.006], [9.168, 4.776, 18.02], [4.052, 4.848, 21.618], [9.304, 10.42, 23.439], [9.307, 2.364, 23.387], [3.921, 7.736, 19.325], [2.644, 5.738, 16.301], [5.406, 10.051, 12.176], [2.303, 2.362, 23.389], [0.5, 7.88, 19.301], [5.803, 5.176, 23.432], [2.096, 10.156, 17.76], [2.332, 1.081, 19.25], [0.953, 1.419, 17.218], [2.304, 3.731, 21.913], [0.555, 7.573, 21.423], [4.056, 7.574, 21.423], [2.308, 10.42, 23.434], [5.084, 1.085, 18.106], [9.308, 7.615, 23.38], [2.515, 10.4, 15.68], [2.106, 6.513, 19.257], [0.556, 2.322, 21.431], [7.777, 3.227, 17.531], [7.321, 5.735, 18.667], [9.304, 3.734, 21.912], [4.014, 2.289, 19.295], [4.053, 2.323, 21.431], [5.808, 8.986, 21.904], [5.272, 9.165, 15.724], [4.058, 1.069, 23.014], [4.06, 10.102, 21.62], [9.676, 6.553, 18.707], [7.201, 9.473, 15.9], [0.556, 4.848, 21.621], [8.364, 2.948, 14.791], [7.541, 1.669, 19.072], [5.945, 4.675, 17.255], [4.787, 1.202, 15.691], [4.419, 6.21, 18.131], [1.664, 8.743, 13.692], [5.659, 0.484, 13.83], [0.452, 0.665, 13.726], [6.935, 5.074, 13.562], [8.582, 6.557, 14.286], [4.071, 6.771, 11.929], [3.554, 9.185, 12.488], [8.666, 5.185, 16.099], [7.188, 0.909, 16.166], [1.174, 1.596, 11.367], [0.368, 3.38, 14.953], [3.225, 7.379, 14.391], [4.164, 4.963, 13.576], [0.614, 4.067, 17.865], [3.02, 2.566, 14.953], [1.811, 5.085, 14.33], [5.888, 6.418, 15.861]]}, "run_times": ["melt and quench of 2 cells with the learned potential PET-MAD, 64 runs (166 atoms): 2,112 to 5,669 s each on 4 vCPUs (AMD EPYC, Intel Xeon).", "r²SCAN relaxation, 128 runs (166 atoms): 172 to 1,540 s each on 16 vCPUs (AMD EPYC, Intel Xeon).", "HSE06 single point, 4 runs (166 atoms): 456 to 964 s each on 16 vCPUs (AMD EPYC, Intel Xeon)."]}